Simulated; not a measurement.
{"formula": "Mn2Ga5", "space_group": "P4/mbm", "property": "Raman spectrum", "method": {"name": "harmonic modes at Γ, from force constants by displacements in r²SCAN", "program": "The DFT code, with our own scripts for the modes and their symmetries", "known_error": "In our tests on 8 metals, half of 23 measured Raman lines were met within 2.1%, but three were 13 to 15% off."}, "notes": ["The lines' areas aren't calculated.", "Scattering by magnons is left out.", "The k-points can move a metal's low modes far: in our tests a denser mesh raised one by half in one metal, and made a large imaginary one real in another.", "The remaining notes are on the crystal's structure and ground state.", "r²SCAN can give a metal moments that are too large, or that the real one lacks, and can choose the wrong order."], "caution": "Some of these results are doubtful; see the notes after them.", "values": {"lines_allowed_by_symmetry": 12, "strongest_line_cm-1": null, "strongest_line_percent_of_area": null, "strongest_line_efficiency_1e-9_per_cm_per_sr": null, "total_efficiency_1e-9_per_cm_per_sr": null, "lines": [{"frequency_cm-1": 71, "symmetry": "Eg", "kinetic_energy_and_motion": "Ga 89%"}, {"frequency_cm-1": 79, "symmetry": "B1g", "kinetic_energy_and_motion": "Ga 68%, Mn 32%"}, {"frequency_cm-1": 86, "symmetry": "Eg", "kinetic_energy_and_motion": "Ga 99%"}, {"frequency_cm-1": 108, "symmetry": "B1g", "kinetic_energy_and_motion": "Ga 63%, Mn 37%"}, {"frequency_cm-1": 111, "symmetry": "A1g", "kinetic_energy_and_motion": "Ga 75%, Mn 25%"}, {"frequency_cm-1": 120, "symmetry": "B2g", "kinetic_energy_and_motion": "Ga 96%"}, {"frequency_cm-1": 148, "symmetry": "Eg", "kinetic_energy_and_motion": "Mn 88%"}, {"frequency_cm-1": 172, "symmetry": "A1g", "kinetic_energy_and_motion": "Ga 100%"}, {"frequency_cm-1": 182, "symmetry": "B2g", "kinetic_energy_and_motion": "Ga 67%, Mn 33%"}, {"frequency_cm-1": 217, "symmetry": "A1g", "kinetic_energy_and_motion": "Mn 75%, Ga 25%"}, {"frequency_cm-1": 232, "symmetry": "B1g", "kinetic_energy_and_motion": "Ga 69%, Mn 31%"}, {"frequency_cm-1": 233, "symmetry": "B2g", "kinetic_energy_and_motion": "Mn 63%, Ga 37%"}], "optical_modes_by_where_symmetry_allows_them": {"Raman": "3A1g + 3B1g + 3B2g + 3Eg", "infrared": "2A2u + 7Eu", "neither Raman nor infrared": "A1u + 3A2g + 3B1u + B2u"}}, "structure": {"cell": {"a": 8.782, "c": 2.696}, "sites": [["Mn", "4g", 0.1793, 0.6793, 0], ["Ga", "2c", 0, 0.5, 0.5], ["Ga", "8j", 0.0639, 0.2064, 0.5]], "relaxed_in": "r²SCAN", "starting_structure": "a measured one from the Crystallography Open Database"}, "ground_state": {"method": "r²SCAN", "program": "dft", "energy_above_hull_meV_per_atom": 18, "magnetic_order": "ferromagnetic", "kind_of_order_is_decided_in_this_method": false}, "notes_on_the_results": {"notes": ["In r²SCAN the crystal has no gap, so any laser would be in resonance.", "A separate calculation of its harmonic spectrum, by frozen waves, found no imaginary mode at its own wavevectors.", "The remaining notes are on the crystal's structure and ground state.", "The magnetic order is undecided, since the lowest states are too close to rank with confidence."]}, "run_times": {"this_property": ["r²SCAN finite-difference Γ-point phonons with their ground state (14 atoms, 450 k-points, spin-polarised): 11 min on 16 vCPUs (AMD EPYC)."]}}